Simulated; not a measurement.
{"formula": "ScMgSn2", "space_group": "P4/mmm", "property": "electric field gradients and quadrupole couplings", "method": {"name": "r²SCAN", "program": "dft", "known_error": "In our tests on 74 crystals, 83 quadrupole couplings of various elements lay typically 10% from the measured ones, and within 25% four times in five, though small ones can be far off."}, "notes": ["The gradients are for atoms at rest. Vzz is the tensor's principal value of largest size. A coupling is the size of eQVzz/h, for the isotope's tabulated quadrupole moment Q (Stone, IAEA, INDC(NDS)-0833, 2021).", "Spin–orbit coupling is left out, which can move the gradients at and beside Sn. In our tests it moved some heavy elements' by next to nothing, and Bi's in Bi₂Se₃ by over half."], "caution": "Some of these results are doubtful; see the notes after them.", "structure": {"cell": {"a": 4.644, "c": 4.206}, "sites": [["Sc", "1a", 0, 0, 0], ["Mg", "1c", 0.5, 0.5, 0], ["Sn", "2e", 0, 0.5, 0.5]], "relaxed_in": "r²SCAN", "starting_structure": "a calculated one from the Alexandria database"}, "values": {"sites": {"Sc": {"Vzz_1e21_V_per_m2": -0.04}, "Mg": {"Vzz_1e21_V_per_m2": 0.64, "asymmetry": 0.0, "isotope": "25Mg", "quadrupole_coupling_size_MHz": 3.1, "highest_NQR_line_MHz": 0.929}, "Sn": {"Vzz_1e21_V_per_m2": -16.0, "asymmetry": 0.78}}}, "ground_state": {"method": "r²SCAN", "program": "dft", "energy_above_hull_meV_per_atom": 62, "magnetic_order": "none"}, "notes_on_the_results": {"notes": ["At Sc, a coarser mesh of k-points changes the gradient by 52%.", "At Mg and Sn, a coarser mesh of k-points may change the gradient by up to a quarter, or by 0.04 × 10²¹ V/m² where it is small.", "At Sc the asymmetry comes out as 0.00, with Vzz along c, and 45Sc's coupling and highest NQR line as 0.201 and 0.043 MHz. Only Vzz is given as a value, and it shows only that the gradient is near zero, since in a metal so small a one may be mostly the k-mesh's noise."]}, "run_times": {"this_property": ["r²SCAN single point with electric field gradients (4 atoms, 10,982 k-points): 12 s on 16 vCPUs (AMD EPYC).", "r²SCAN single point with electric field gradients (4 atoms, 4,212 k-points): 16 s on 4 vCPUs (AMD EPYC).", "Together these used 4.3 vCPU-minutes."]}}